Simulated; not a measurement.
{"formula": "Pt2Ge", "space_group": "P-62m", "property": "relaxed structure and ground state", "method": {"name": "RPBE", "program": "dft", "in_general": "The crystal is relaxed with density functional theory in a plane-wave PAW code, using RPBE, a GGA functional, with spin. DFT starts from a learned potential's guess (PET-MAD or PET-OMat) where that lies near the starting structure, and from the starting structure too where the guess goes far. A few collinear magnetic orders are tried wherever a moment survives, and the relaxation keeps the starting symmetry unless such an order lowers it. All this is at 0 K, for perfectly ordered crystals, without zero-point energy, spin–orbit coupling, a Hubbard U or long-range dispersion forces."}, "structure": {"cell": {"a": 6.849, "c": 3.58}, "sites": [["Pt", "3f", 0.3775, 0, 0], ["Pt", "3g", 0.716, 0, 0.5], ["Ge", "1a", 0, 0, 0], ["Ge", "2d", "1/3", "2/3", 0.5]], "relaxed_in": "RPBE", "starting_structure": "a calculated one from the Materials Project", "before_relaxation": {"space_group": "P-62m", "cell": {"a": 6.744, "c": 3.541}, "sites": [["Pt", "3f", 0.3782, 0, 0], ["Pt", "3g", 0.7169, 0, 0.5], ["Ge", "1a", 0, 0, 0], ["Ge", "2d", "1/3", "2/3", 0.5]]}}, "values": {"volume_Å3_per_atom": 16.16, "density_g_per_cm3": 15.86, "formation_energy_eV_per_atom": -0.339, "band_gap_eV": 0.0, "magnetic_order": "none"}, "notes_on_the_results": {"notes": ["Relaxed Pt₂Ge: space group P-62m, 9 atoms in the primitive cell, 16.16 Å³ per atom, 15.86 g/cm³", "Neighbours: Pt1 has 5 Ge (1 at 2.59 and 4 at 2.80 Å) and 6 Pt (2 at 2.93 and 4 at 2.94 Å). Pt2 has 4 Ge (2 at 2.47 and 2 at 2.64 Å) and 6 Pt (2 at 2.93 and 4 at 2.94 Å). Ge1 has 9 Pt (3 at 2.59 and 6 at 2.64 Å) [tricapped trigonal prism]. Ge2 has 9 Pt (3 at 2.47 and 6 at 2.80 Å). The shortest Ge–Ge distance is 3.58 Å.", "Formation energy: −0.339 eV per atom, from fcc Pt (space group Fm-3m) and Ge (space group Fd-3m).", "Magnetism: no moments. No lower state came from starting with parallel spins.", "Band gap (RPBE): none, so it is a metal. Its electrons could fill whole bands, but these overlap the next by at least 1.29 eV. The density of states at the Fermi level, averaged over about 0.1 eV, is 0.21 per eV per atom."]}, "run_times": {"this_calculation": ["RPBE single point, 5 runs (9 atoms): from 10 s (250 k-points, light settings) to 31 s (896 k-points) on 4 vCPUs (Intel Xeon), summing to 87 s.", "RPBE relaxation (9 atoms, 396 k-points, 6 steps): 26 s on 4 vCPUs (Intel Xeon).", "RPBE single point with band energies (9 atoms, 396 k-points, bands at 148 k-points): 39 s on 4 vCPUs (Intel Xeon).", "Together these used 10 vCPU-minutes."]}}